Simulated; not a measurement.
{"formula": "LaCuPuS4", "space_group": "P-1", "property": "a calculation that gave no result", "of": {"calculation": "an absorption spectrum", "settings": {"gap": "HSE06", "wavelength": 589, "thickness": 500}}, "method": {"name": "an absorption spectrum, for the crystal as relaxed in r²SCAN", "program": "dft"}, "notes": ["The remaining notes are on the crystal's structure and ground state.", "A partly filled 5f shell has several states in r²SCAN, and a calculation can end in one that is up to 0.1 eV per atom above the lowest, with another gap and another ranking of the magnetic orders. An order of the 5f electrons can distort a crystal far more here than it really does: in our tests it strained a cubic one by 3.5%.", "With moments on an open 5f shell, the gap in r²SCAN was typically one to two thirds of HSE06's in our tests, both without spin–orbit coupling, which may narrow them.", "With spin–orbit coupling a gap in r²SCAN is usually too narrow, so it needn't be nearer the real one than the gap without.", "r²SCAN can choose the wrong magnetic order, or give one to a crystal that really has none."], "caution": "The crystal's structure or ground state is in some doubt; see the notes after the results.", "structure": {"cell": {"a": 8.105, "b": 8.83, "c": 8.878, "alpha": 80.09, "beta": 76.71, "gamma": 76.81}, "sites": [["La", "2i", 0.0666, 0.4804, 0.2365], ["La", "2i", 0.0687, 0.9996, 0.7427], ["Cu", "2i", 0.3072, 0.7475, 0.0158], ["Cu", "2i", 0.3146, 0.2544, 0.49], ["Pu", "2i", 0.429, 0.5108, 0.7638], ["Pu", "2i", 0.4436, 0.0062, 0.2433], ["S", "2i", 0.1137, 0.6645, 0.917], ["S", "2i", 0.1217, 0.1546, 0.4055], ["S", "2i", 0.2483, 0.0056, 0.0121], ["S", "2i", 0.2501, 0.2721, 0.7442], ["S", "2i", 0.2508, 0.7295, 0.2847], ["S", "2i", 0.2516, 0.5284, 0.4814], ["S", "2i", 0.4007, 0.8387, 0.5945], ["S", "2i", 0.4063, 0.3333, 0.0793]], "relaxed_in": "r²SCAN", "starting_structure": "a calculated one from the Alexandria database"}, "ground_state": {"method": "r²SCAN", "program": "dft", "energy_above_hull_meV_per_atom": 33, "magnetic_order": "ferromagnetic", "kind_of_order_is_decided_in_this_method": false}, "notes_on_the_results": {"notes": ["The electrons settled in another state when the spectrum was calculated.", "The remaining notes are on the crystal's structure and ground state.", "The crystal's relaxation began in space group P2_1/m with 14 atoms in the primitive cell, and didn't keep that symmetry.", "The ground state's moments on plutonium are the spins alone, without the orbital moments that spin–orbit coupling brings. The real moments on plutonium, and their order, may be quite different, or they may vanish.", "The magnetic order is undecided, since an order that lay near or below parallel spins in rougher runs has no final run on this structure.", "The ground state's band edges weren't searched for again with spin–orbit coupling, so its gap with that may be too wide."]}, "run_times": {"this_calculation": ["r²SCAN single point with independent-particle optics, with its SCF unconverged, 2 runs (28 atoms, 80 k-points, 209 empty bands, spin-polarised): 7.6 to 12 min each on 16 vCPUs (AMD EPYC).", "r²SCAN single point with independent-particle optics (28 atoms, 80 k-points, 209 empty bands, k·p interpolation between the k-points, spin-polarised): 95 min on 32 vCPUs (Intel Xeon).", "Together these used 56 vCPU-hours."]}}